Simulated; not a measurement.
{"formula": "V5Si3", "space_group": "P6_3/mcm", "property": "shifts of the vibrations at Γ with pressure", "method": {"name": "harmonic modes at Γ, from force constants by displacements in r²SCAN, in cells with 2% less and more volume, with the shape and atoms relaxed, in the same magnetic order", "program": "The DFT code, with our own scripts for the modes and their slopes", "known_error": "In our only test on a metal, Sb, the slope was nearly twice the measured one, while in 14 insulators without moments, half of 62 measured slopes, all under 10 cm⁻¹ per GPa, were met within 0.4."}, "notes": ["A Grüneisen parameter is −d ln ν/d ln V, and a slope is that times the frequency over the bulk modulus, both at zero pressure and 0 K.", "In our tests, two codes' Grüneisen parameters differed by up to 0.15 for lines above 170 cm⁻¹, and mostly by up to 0.4 for those from 90 to 150, and none under 90 was compared. For a line near 90 cm⁻¹ that pressure softens fast, they were −5.9 and −4.4.", "In our tests on 20 non-magnetic metals in r²SCAN, 1.5 times the k-points along each axis changed the highest line's Grüneisen parameter by 3% or less in 18, and by 10 and 14% in the other two.", "The k-points can move a metal's low modes far: in our tests a denser mesh raised one by half in one metal, and made a large imaginary one real in another.", "The remaining notes are on the crystal's structure and ground state.", "A real form can lie above another if it is made at high pressure or temperature. DFT can also misrank two forms, as r²SCAN puts rutile above anatase, and hcp Co above bcc.", "r²SCAN can give a metal moments that are too large, or that the real one lacks, and can choose the wrong order."], "caution": "Some of these results are doubtful; see the notes after them.", "structure": {"cell": {"a": 7.106, "c": 4.802}, "sites": [["V", "4d", "1/3", "2/3", 0], ["V", "6g", 0.2463, 0, 0.25], ["Si", "6g", 0.6047, 0, 0.25]], "relaxed_in": "r²SCAN", "starting_structure": "a calculated one from the Materials Project"}, "values": {"highest_mode_slope_cm-1_per_GPa": 4.2, "highest_mode_gruneisen_parameter": 1.52, "least_gruneisen_parameter_of_modes_from_50_cm-1": null, "modes": [{"frequency_cm-1": 136, "symmetry": "E1g", "allowed_in": "Raman", "gruneisen_parameter": 0.4, "slope_cm-1_per_GPa": 0.3, "kinetic_energy_and_motion": "V 64%, Si 36%"}, {"frequency_cm-1": 144, "symmetry": "B1u", "allowed_in": "neither Raman nor infrared", "gruneisen_parameter": null, "slope_cm-1_per_GPa": null, "kinetic_energy_and_motion": "V 86%"}, {"frequency_cm-1": 163, "symmetry": "E2u", "allowed_in": "neither Raman nor infrared", "gruneisen_parameter": 0.2, "slope_cm-1_per_GPa": 0.2, "kinetic_energy_and_motion": "V 80%, Si 20%"}, {"frequency_cm-1": 166, "symmetry": "B2g", "allowed_in": "neither Raman nor infrared", "gruneisen_parameter": 1.4, "slope_cm-1_per_GPa": 1.3, "kinetic_energy_and_motion": "V 82%, Si 18%"}, {"frequency_cm-1": 188, "symmetry": "A1g", "allowed_in": "Raman", "gruneisen_parameter": 1.24, "slope_cm-1_per_GPa": 1.3, "kinetic_energy_and_motion": "V 88%"}, {"frequency_cm-1": 191, "symmetry": "E2g", "allowed_in": "Raman", "gruneisen_parameter": 0.66, "slope_cm-1_per_GPa": 0.7, "kinetic_energy_and_motion": "V 82%, Si 18%"}, {"frequency_cm-1": 216, "symmetry": "A2g", "allowed_in": "neither Raman nor infrared", "gruneisen_parameter": 1.58, "slope_cm-1_per_GPa": 1.9, "kinetic_energy_and_motion": "V 81%, Si 19%"}, {"frequency_cm-1": 216, "symmetry": "E1u", "allowed_in": "infrared", "gruneisen_parameter": 0.84, "slope_cm-1_per_GPa": 1.0, "kinetic_energy_and_motion": "V 87%"}, {"frequency_cm-1": 216, "symmetry": "E2g", "allowed_in": "Raman", "gruneisen_parameter": 0.41, "slope_cm-1_per_GPa": 0.5, "kinetic_energy_and_motion": "V 88%"}, {"frequency_cm-1": 223, "symmetry": "A2u", "allowed_in": "infrared", "gruneisen_parameter": 1.29, "slope_cm-1_per_GPa": 1.6, "kinetic_energy_and_motion": "V 94%"}, {"frequency_cm-1": 229, "symmetry": "B1g", "allowed_in": "neither Raman nor infrared", "gruneisen_parameter": 1.47, "slope_cm-1_per_GPa": 1.9, "kinetic_energy_and_motion": "V 100%"}, {"frequency_cm-1": 243, "symmetry": "E1g", "allowed_in": "Raman", "gruneisen_parameter": 0.88, "slope_cm-1_per_GPa": 1.2, "kinetic_energy_and_motion": "V 80%, Si 20%"}, {"frequency_cm-1": 254, "symmetry": "E1u", "allowed_in": "infrared", "gruneisen_parameter": 1.19, "slope_cm-1_per_GPa": 1.7, "kinetic_energy_and_motion": "V 91%"}, {"frequency_cm-1": 257, "symmetry": "B2u", "allowed_in": "neither Raman nor infrared", "gruneisen_parameter": 1.5, "slope_cm-1_per_GPa": 2.2, "kinetic_energy_and_motion": "V 87%"}, {"frequency_cm-1": 268, "symmetry": "E2g", "allowed_in": "Raman", "gruneisen_parameter": 1.43, "slope_cm-1_per_GPa": 2.1, "kinetic_energy_and_motion": "V 92%"}, {"frequency_cm-1": 272, "symmetry": "E2u", "allowed_in": "neither Raman nor infrared", "gruneisen_parameter": 1.3, "slope_cm-1_per_GPa": 2.0, "kinetic_energy_and_motion": "V 80%, Si 20%"}, {"frequency_cm-1": 321, "symmetry": "B2g", "allowed_in": "neither Raman nor infrared", "gruneisen_parameter": 1.66, "slope_cm-1_per_GPa": 3.0, "kinetic_energy_and_motion": "Si 82%, V 18%; stretches V–Si"}, {"frequency_cm-1": 332, "symmetry": "A2u", "allowed_in": "infrared", "gruneisen_parameter": 1.4, "slope_cm-1_per_GPa": 2.6, "kinetic_energy_and_motion": "Si 69%, V 31%; stretches V–Si"}, {"frequency_cm-1": 334, "symmetry": "E2u", "allowed_in": "neither Raman nor infrared", "gruneisen_parameter": 1.37, "slope_cm-1_per_GPa": 2.6, "kinetic_energy_and_motion": "Si 60%, V 40%; stretches V–Si"}, {"frequency_cm-1": 347, "symmetry": "A2g", "allowed_in": "neither Raman nor infrared", "gruneisen_parameter": 1.28, "slope_cm-1_per_GPa": 2.5, "kinetic_energy_and_motion": "V 90%"}, {"frequency_cm-1": 354, "symmetry": "B1u", "allowed_in": "neither Raman nor infrared", "gruneisen_parameter": 0.97, "slope_cm-1_per_GPa": 1.9, "kinetic_energy_and_motion": "V 65%, Si 35%"}, {"frequency_cm-1": 386, "symmetry": "E1g", "allowed_in": "Raman", "gruneisen_parameter": 1.57, "slope_cm-1_per_GPa": 3.4, "kinetic_energy_and_motion": "V 56%, Si 44%; stretches V–Si"}, {"frequency_cm-1": 388, "symmetry": "A1g", "allowed_in": "Raman", "gruneisen_parameter": 1.12, "slope_cm-1_per_GPa": 2.5, "kinetic_energy_and_motion": "Si 88%; stretches V–Si"}, {"frequency_cm-1": 399, "symmetry": "B1u", "allowed_in": "neither Raman nor infrared", "gruneisen_parameter": 1.57, "slope_cm-1_per_GPa": 3.5, "kinetic_energy_and_motion": "Si 51%, V 49%; stretches V–Si"}, {"frequency_cm-1": 409, "symmetry": "E1u", "allowed_in": "infrared", "gruneisen_parameter": 1.26, "slope_cm-1_per_GPa": 2.9, "kinetic_energy_and_motion": "Si 77%, V 23%; stretches V–Si"}, {"frequency_cm-1": 421, "symmetry": "E2g", "allowed_in": "Raman", "gruneisen_parameter": 1.38, "slope_cm-1_per_GPa": 3.3, "kinetic_energy_and_motion": "Si 71%, V 29%; stretches V–Si"}, {"frequency_cm-1": 450, "symmetry": "E2g", "allowed_in": "Raman", "gruneisen_parameter": 1.43, "slope_cm-1_per_GPa": 3.6, "kinetic_energy_and_motion": "Si 91%; stretches V–Si"}, {"frequency_cm-1": 468, "symmetry": "B2u", "allowed_in": "neither Raman nor infrared", "gruneisen_parameter": 1.42, "slope_cm-1_per_GPa": 3.7, "kinetic_energy_and_motion": "Si 87%; stretches V–Si"}, {"frequency_cm-1": 473, "symmetry": "E1u", "allowed_in": "infrared", "gruneisen_parameter": 1.49, "slope_cm-1_per_GPa": 3.9, "kinetic_energy_and_motion": "Si 76%, V 24%; stretches V–Si"}, {"frequency_cm-1": 490, "symmetry": "A2g", "allowed_in": "neither Raman nor infrared", "gruneisen_parameter": 1.52, "slope_cm-1_per_GPa": 4.2, "kinetic_energy_and_motion": "Si 71%, V 29%; stretches V–Si"}], "bulk_modulus_GPa": 178, "percent_change_of_axes_for_1_percent_of_volume": {"a": 0.32, "c": 0.37}}, "ground_state": {"method": "r²SCAN", "program": "dft", "energy_above_hull_meV_per_atom": 45, "magnetic_order": "ferrimagnetic", "kind_of_order_is_decided_in_this_method": false}, "notes_on_the_results": {"notes": ["The line at 144 cm⁻¹ moves too unevenly on the two sides to have a single slope. Squeezing and stretching give Grüneisen parameters of −2.12 and −0.25. Any other figure for such a line is the mean of the two sides', and counts as no value.", "If it's really a metal, free electrons largely hide the infrared lines.", "A separate calculation of its harmonic spectrum, by frozen waves, found no imaginary mode at its own wavevectors.", "The remaining notes are on the crystal's structure and ground state.", "The crystal lies 45 meV per atom above another structure of this formula, a measured one (COD 1539602) in space group I4/mcm.", "The magnetic order is undecided, since the lowest states are too close to rank with confidence."]}, "run_times": {"this_property": ["r²SCAN relaxation in a fixed cell, 5 runs (16 atoms, 490 k-points, spin-polarised): from 19 s (1 step) to 31 s (4 steps) on 16 vCPUs (AMD EPYC), summing to 2.2 min.", "r²SCAN finite-difference Γ-point phonons with their ground state, 3 runs (16 atoms, 490 k-points, spin-polarised): 13 to 14 min each on 16 vCPUs (AMD EPYC), summing to 40 min.", "Together these used 11 vCPU-hours."]}}